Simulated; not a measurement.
{"material": "A free film of tetragonal (P4₂/nmc) HfO2 with (101) faces, 5 layers of cations thick, at its crystal's own lattice, with 3 × (HCl taken up) on each face of the cell", "series": ["A free film of tetragonal (P4₂/nmc) HfO2 with (101) faces, 5 layers of cations thick, at its crystal's own lattice, with both faces ended alike. What changes is the ending.", "A free film of HfO2 with faces that come from the fluorite cube's {111}, 5 layers of cations thick, at its crystal's own lattice, with 3 × (HCl taken up) on each face of the cell. What changes is the phase and its face.", "A free film of tetragonal (P4₂/nmc) HfO2 with (101) faces, 5 layers of cations thick, at its crystal's own lattice, with n × (HCl taken up) on each face of the cell. What changes is the number n.", "A free film of a compound in the phase tetragonal (P4₂/nmc) with (101) faces, 5 layers of cations thick, at its crystal's own lattice, with 3 × (HCl taken up) on each face of the cell. What changes is the compound."], "method": "Plane-wave PAW DFT in VASP 6.6.1, with static nuclei and a 600 eV cutoff, on a neutral periodic film of Hf20O40Cl6H6 with 14 Å of vacuum and a dipole correction. It was cut from the crystal's r²SCAN+rVV10 structure (indexed on a cell of 3.565, 3.565 and 5.157 Å at 90.0°, 90.0° and 90.0°), with a face of 7.131 × 7.212 Å at 60.4°. Energies are on a 1×2 k-mesh that is shifted off Γ. Levels are on a 2×2 one with Γ, which can miss a band's edge, and so are HSE06's energies, as differences from r²SCAN+rVV10's. One-shot HSE06 is HSE06's energy and levels on r²SCAN+rVV10's orbitals, without self-consistency. There is no vibrational energy, substrate or electrode. The learned potential PET-MAD, with an electrostatic term of ours, relaxed 1191 arrangements of a face on 3 cuts of the crystal, with the inside held, and then 126 whole films. It also relaxed 24 starts made from the forms that like films take at another thickness or strain, in a smaller cell or in a like compound. With steps from PET-MAD, r²SCAN+rVV10 relaxed 10 structures, and this is the lowest that keeps the phase. The others ended +0.29, +0.52, -0.75, -0.75, -0.77, -0.77, -0.77, +0.99 and +1.04 eV from it. One that only DFT keeps may have little or no barrier against leaving its phase. No larger cell was searched, and no other phase unless this film or a like one fell into it. Every atom was free, with no symmetry. The other functionals' values are single points on that structure and on its crystal's. By our own marks, a film keeps its phase if at most a twentieth of its middle layers' bonds break, as few are new, and as vectors they lie within 0.3 Å of the crystal's on average, and keep 40% of the differences between their lengths. A bond that moves by over 1.2 Å counts as broken.", "known_errors": ["We have no measured energy for this sort of ending.", "The crystals' ionisation energies in HSE06, one-shot or self-consistent, against 9 from photoemission on oxides and GaN: 7% off on average (our mark is 10%), and 3 are too large in size; the changes between them are 71% off (mark 50%), and 24 of 27 go the right way. This missed our marks.", "A search with twice the effort, from another seed, found a lower form, by over 0.02 J/m², in 3 of 34 films with an ending or moved ions that keep their phase. The largest gain was 0.09 J/m², or 8% of their mean surface energy.", "The records give the forms so found, but a film with no such start may have missed as much.", "With hydrogen on the faces, the levels depend on which of several nearly tied arrangements is lowest. In 33 of our first 94 watered films with several forms, those within 0.1 eV of each other differed by over 0.5 eV in the vacuum's step, and by up to 1.9 eV, or 30% of an ionisation energy.", "In PBEsol, Quantum ESPRESSO's energies for each area differ from VASP's by 1.1% on average, in 82 of our bare films.", "On average over the 348 of our bare HfO2 films that had both, one-shot HSE06 differs from self-consistent HSE06 by 0.3% in the energy for each area, +0.05 eV (+0.6%) in the ionisation energy and +0.13 eV (+2.5%) in the gap.", "Another code, our DFT code, with its own PAW files, puts the polar, antipolar and tetragonal crystals' r²SCAN+rVV10 energies over the monoclinic's within 2.1 meV per cation of VASP's, and within 3.5%."], "doubts": ["Some of these results are doubtful; see the notes after them."], "thickness_at_the_crystal's_density_nm": 1.47, "r²SCAN+rVV10_phase": "Of the 64 bonds that its middle has as cut, it has broken 2, and it has made 0 new. As vectors they lie 0.16 Å from the crystal's, and have 108% of the differences between their lengths. The coordination there is 6.5. So it keeps its phase. It is only metastable, as another film that was found lies 0.77 eV a cell (38 meV per cation) lower in r²SCAN+rVV10, at the same lattice. Of the 64 bonds that that one's middle has as cut, it has broken 8, and it has made 0 new. As vectors they lie 0.42 Å from the crystal's, and have 163% of the differences between their lengths. The coordination there is 6.0. So it has left its phase, as it was cut. Of the compound's crystals that we calculated, each turned and strained to fit, the nearest to its middle is monoclinic (P2₁/c), with the atoms a root-mean-square 0.25 Å off, and the next is non-polar orthorhombic (Pbcn), at 0.28 Å. That is no close fit.", "energies": {"about": "The film's energy over that of its crystal and the gases, for the area of its two faces, so it's their mean. The cell takes up 6 HCl, as free molecules at 0 K.", "surface_energy_J_per_m2": {"r²SCAN+rVV10": -0.045, "r²SCAN": -0.1, "PBEsol": -0.141, "LDA": -0.289, "one-shot HSE06": -0.086}, "the_compound's_usual_phase": "monoclinic (P2₁/c)", "the_film's_energy_over_that_phase's_crystal_and_the_gases_meV_per_cation": {"r²SCAN+rVV10": 115.3, "r²SCAN": 119.5, "PBEsol": 95.4, "LDA": 34.0, "one-shot HSE06": 131.4}, "its_own_crystal's_part_of_that_meV_per_cation": {"r²SCAN+rVV10": 127.8, "r²SCAN": 147.5, "PBEsol": 134.8, "LDA": 114.6, "one-shot HSE06": 155.5}, "coverage": "6.71 × (HCl taken up) per nm²", "energy_of_the_change_from_the_bare_film_eV": {"for": "each (HCl taken up)", "r²SCAN+rVV10": -1.489, "r²SCAN": -1.317, "PBEsol": -1.286, "LDA": -1.642, "one-shot HSE06": -1.199, "methods_agree_on_the_sign": "yes"}}, "r²SCAN+rVV10_stress": {"about": "The film's stress beyond its crystal's, as the mean of its two faces. It's positive where a face would shrink, and x is along the cell's first axis.", "surface_stress_N_per_m": {"xx": -2.76, "yy": -1.33, "xy": -0.96}}, "levels_eV": {"the_top's_vacuum_over_the_bottom's": {"r²SCAN+rVV10": 0.0, "r²SCAN": 0.0, "PBEsol": 0.0, "LDA": -0.01}, "about_the_edges": "Against the vacuum beside each face. The film's own edges are its last filled and first empty levels, wherever in the film they lie. The crystal's edges are those of the bulk, placed by the mean potential at the middle layers' cations, so they leave out surface states and confinement.", "the_film's_own_edges": {"r²SCAN+rVV10": {"top": {"ionisation_energy": 7.86, "electron_affinity": 3.61}, "bottom": {"ionisation_energy": 7.86, "electron_affinity": 3.61}, "gap": 4.25}, "one-shot HSE06": {"top": {"ionisation_energy": 8.51, "electron_affinity": 3.1}, "bottom": {"ionisation_energy": 8.51, "electron_affinity": 3.09}, "gap": 5.41}}, "the_crystal's_edges": {"r²SCAN+rVV10": {"top": {"ionisation_energy": 8.93, "electron_affinity": 3.75}, "bottom": {"ionisation_energy": 8.93, "electron_affinity": 3.75}, "gap": 5.18}, "one-shot HSE06": {"top": {"ionisation_energy": 9.64, "electron_affinity": 3.29}, "bottom": {"ionisation_energy": 9.64, "electron_affinity": 3.29}, "gap": 6.35}}, "change_in_the_crystal's_ionisation_energy_from_the_bare_film_as_the_faces'_mean": {"r²SCAN+rVV10": 1.25, "one-shot HSE06": 1.26, "methods_agree_on_the_sign": "yes"}}, "r²SCAN+rVV10_structure": {"about": "Coordinations are Hoppe's effective ones, with their weighted bond lengths. An anion's charge is Bader's, with its hydrogens'. A face's anions are those down to 1.2 Å under its outer layer of cations.", "space_group_within_0.05_A": "P1", "its_cut_leaves_two_like_faces": true, "the_crystal": {"coordination": 6.8, "bond_A": 2.143, "bader_charge_e": 2.68, "anions": ["8 O on 4 cations at 2.21 Å, -1.34 e"]}, "layers_of_cations_from_the_top": {"coordination": [6.2, 6.3, 6.5, 6.5, 6.4], "bond_A": [2.159, 2.111, 2.134, 2.118, 2.149], "bader_charge_e": [2.64, 2.66, 2.67, 2.67, 2.65]}, "spacings_between_them_A": [3.027, 2.961, 2.947, 2.964], "their_changes_from_the_crystal's_percent": [3.2, 1.0, 0.5, 1.1], "each_face's_anions_and_any_foreign_ones_inside": {"top": ["2 Cl on 1 cation at 2.50 Å, -0.67 e", "1 Cl on 2 cations at 2.59 Å, -0.67 e", "5 O on 3 cations at 2.10 Å, -1.31 e", "1 O on 4 cations at 2.19 Å, -1.33 e", "1 OH on 2 cations at 2.13 Å, -0.68 e", "1 OH2 on 1 cation at 2.18 Å, +0.02 e"], "bottom": ["2 Cl on 1 cation at 2.50 Å, -0.65 e", "1 ClH on 1 cation at 2.81 Å, -0.02 e", "4 O on 3 cations at 2.09 Å, -1.31 e", "2 O on 4 cations at 2.18 Å, -1.34 e", "2 OH on 2 cations at 2.10 Å, -0.68 e"]}, "cell_A": [[7.131, 0.0, 0.0], [3.565, 6.269, 0.0], [0.0, 0.0, 31.5]], "fractional_positions": {"Cl": "0.4004 0.3774 0.7777; 0.2106 0.0041 0.7763; 0.9380 0.7353 0.7476; 0.5513 0.2854 0.2365; 0.1184 0.1924 0.2359; 0.7174 0.6803 0.2223", "H": "0.6671 0.4254 0.7713; 0.9244 0.2838 0.7682; 0.4897 0.0499 0.7464; 0.4460 0.5661 0.2623; 0.9835 0.9855 0.2523; 0.8837 0.4778 0.2246", "O": "0.7953 0.4098 0.7565; 0.4882 0.0514 0.7154; 0.4495 0.6420 0.7073; 0.9401 0.0995 0.6975; 0.0958 0.3389 0.6868; 0.5687 0.2895 0.6686; 0.1142 0.7285 0.6626; 0.7121 0.7126 0.6601; 0.3050 0.9858 0.6332; 0.8139 0.3644 0.6191; 0.7787 0.9666 0.6165; 0.2813 0.4035 0.6093; 0.4372 0.6265 0.5830; 0.9254 0.6098 0.5754; 0.0305 0.0273 0.5675; 0.4648 0.0561 0.5669; 0.6147 0.2825 0.5322; 0.1143 0.2768 0.5281; 0.1470 0.6977 0.5212; 0.6352 0.7177 0.5211; 0.7790 0.9496 0.4836; 0.2885 0.9281 0.4828; 0.8118 0.3698 0.4762; 0.3111 0.3670 0.4717; 0.8935 0.6196 0.4375; 0.4646 0.5865 0.4368; 0.9946 0.0464 0.4293; 0.4867 0.0255 0.4228; 0.6471 0.2402 0.3897; 0.1499 0.6871 0.3887; 0.1088 0.2964 0.3848; 0.6096 0.6694 0.3727; 0.8088 0.8891 0.3461; 0.1919 0.9560 0.3457; 0.3481 0.3769 0.3343; 0.8139 0.3394 0.3197; 0.4764 0.0108 0.3012; 0.9884 0.5535 0.3000; 0.4076 0.6658 0.2866; 0.9390 0.9395 0.2774", "Hf": "0.2857 0.4585 0.7028; 0.2599 0.9568 0.6967; 0.7673 0.4301 0.6876; 0.7799 0.9481 0.6817; 0.6122 0.7687 0.5979; 0.1094 0.7372 0.5965; 0.5937 0.2771 0.5963; 0.1192 0.2471 0.5937; 0.9735 0.0717 0.5035; 0.4595 0.0731 0.5022; 0.9514 0.5765 0.5016; 0.4630 0.5748 0.5011; 0.8184 0.9075 0.4108; 0.8066 0.3995 0.4104; 0.3336 0.3747 0.4067; 0.3102 0.8823 0.4062; 0.1411 0.7111 0.3217; 0.1567 0.2294 0.3147; 0.6693 0.6924 0.3108; 0.6596 0.1700 0.3106"}}, "notes_on_the_results": {"doubts": ["Any faces with which it leaves its phase are passed over, so its faces needn't be those that it has at other thicknesses.", "The bare film that its change counts from is only metastable, 0.09 J/m² over one that has left the phase, in r²SCAN+rVV10.", "No barrier towards the lower film was calculated, so this one may only rest on a shoulder on the way there."]}, "run_times": ["a crystal's r²SCAN+rVV10 relaxation in VASP, with steps from PET-MAD, 6 runs (12 atoms): 264 to 519 s each on 8 vCPUs (AMD EPYC).", "a search of the faces with the learned potential PET-MAD, 7 runs (60 to 72 atoms): 212 to 719 s each on 16 vCPUs (AMD EPYC, Intel Xeon).", "a film's r²SCAN+rVV10 relaxation in VASP, with steps from PET-MAD, 18 runs (60 to 72 atoms): 605 to 2,319 s each on 16 vCPUs (AMD EPYC, Intel Xeon).", "relaxations with the learned potential PET-MAD, 6 runs (60 to 72 atoms): 54 to 199 s each on 8 vCPUs (AMD EPYC, Intel Xeon).", "a film's single points in VASP, in r²SCAN+rVV10, r²SCAN, PBEsol and the LDA, with Bader's charges by critic2, 2 runs (60 to 72 atoms): 1,176 to 1,751 s each on 16 vCPUs (AMD EPYC).", "a film's one-shot HSE06 single point in VASP, after one in r²SCAN+rVV10 (72 atoms): 1,040 s on 32 vCPUs (AMD EPYC).", "a crystal's single points in VASP, in r²SCAN+rVV10, r²SCAN, PBEsol and the LDA, with Bader's charges by critic2, 2 runs (12 atoms): 244 to 288 s each on 8 vCPUs (AMD EPYC).", "a crystal's one-shot HSE06 single point in VASP, after one in r²SCAN+rVV10, 3 runs (12 atoms): 135 to 234 s each on 8 vCPUs (AMD EPYC).", "a crystal's r²SCAN+rVV10 relaxation in VASP, with steps from PET-MAD, 3 runs (12 to 24 atoms): 415 to 482 s each on 16 vCPUs (AMD EPYC).", "a crystal's single points in VASP, in r²SCAN+rVV10, r²SCAN, PBEsol and the LDA, with Bader's charges by critic2 (12 atoms): 176 s on 16 vCPUs (AMD EPYC).", "a film's one-shot HSE06 single point in VASP, after one in r²SCAN+rVV10 (60 atoms): 1,180 s on 16 vCPUs (AMD EPYC).", "a molecule's r²SCAN+rVV10 relaxation in VASP, and its single points in the other functionals (2 atoms): 239 s on 16 vCPUs (AMD EPYC)."]}